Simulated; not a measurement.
{"formula": "Cu2MgO4", "space_group": "I4_1/a", "property": "surface energy and band edges", "of": {"face": "(1 1 0)", "termination": "half a plane of Cu, with O at 0.42 Å beneath it as cut"}, "method": {"name": "r²SCAN on a slab, with HSE06 for the band edges that are marked so", "program": "dft"}, "notes": ["The cut leaves half of one plane on each side, and a face that ends in a whole plane can have very different values.", "The cut breaks 11.3 Cu–O (1.82 to 1.83 Å) and 11.3 Mg–O (2.19 to 2.33 Å) bonds per nm², for the two new faces together.", "The slab is bare and stoichiometric. A learned potential (PET-OMat) chose its cut and starting positions, from which r²SCAN relaxed it, with its middle held.", "The remaining notes are on the crystal's structure and ground state.", "In our tests on oxides and fluorides of Cu or Ag that is beyond divalent, the gap in r²SCAN was typically 45 to 65% narrower than HSE06's, which may itself be too wide."], "caution": "Some of these results are doubtful; see the notes after them.", "values": {"surface_energy_J_per_m2": null, "ionisation_energy_eV": null, "electron_affinity_eV": null}, "structure": {"origin_choice": 2, "cell": {"a": 5.368, "c": 9.313}, "sites": [["Cu", "8c", 0, 0, 0], ["Mg", "4b", 0, 0.25, 0.625], ["O", "16f", 0.1569, 0.0468, 0.8272]], "relaxed_in": "r²SCAN", "starting_structure": "a calculated one from the Materials Project", "slab": {"atoms": 140, "thickness_A": 19.0, "surface_cell": {"a": 6.01, "b": 12.02, "gamma": 78.4}}}, "ground_state": {"method": "r²SCAN", "program": "dft", "energy_above_hull_meV_per_atom": 12, "magnetic_order": "none"}, "notes_on_the_results": {"notes": ["Relaxing forms new O–O bonds of 1.30 Å, as in O₂ or its anion, but the run has none of the spin that those have. So its figures are unreliable, and none is given as a value.", "The remaining notes are on the crystal's structure and ground state.", "The crystal's relaxation moved far from the starting structure."], "on_the_method": {"known_error": "None applies, since it gives no value."}}, "run_times": {"this_property": ["The learned potential PET-OMat, first guess at the structure, which DFT may not use (14 atoms): 7 s on 4 vCPUs (Intel Xeon).", "The learned potential PET-OMat, screening and relaxations of candidate slabs, 3 runs (at most 128 atoms): from 2.0 min (1 face) to 10 min (12 faces) on 16 vCPUs, summing to 15 min.", "r²SCAN single point, 22 runs: from 10 s (28 atoms, 120 k-points) to 17 min (112 atoms, 54 k-points, cell with vacuum) on 16 vCPUs, summing to 94 min.", "r²SCAN single point, 2 runs (14 atoms): 40 s (225 k-points) and 48 s (240 k-points) on 4 vCPUs (Intel Xeon).", "r²SCAN relaxation in a fixed cell, 9 runs (cell with vacuum): from 86 s (84 atoms, 24 k-points, 5 steps) to 16 min (140 atoms, 24 k-points, 8 steps) on 16 vCPUs, summing to 43 min.", "r²SCAN single point with band energies, 2 runs (54 k-points, bands at 17 k-points, cell with vacuum): 4.0 min (112 atoms) and 17 min (140 atoms) on 16 vCPUs.", "r²SCAN single point with band energies, 2 runs (14 atoms, bands at 1 k-point): 12 s (5×5×5 k-mesh) and 13 s (128 k-points) on 4 vCPUs (Intel Xeon).", "HSE06 single point with band energies (14 atoms, 5×5×5 k-mesh, bands at 1 k-point): 34 s on 16 vCPUs (Intel Xeon).", "HSE06 single point, 3 runs (cell with vacuum): from 17 min (84 atoms, 8 k-points) to 20 min (84 atoms, 12 k-points) on 16 vCPUs (Intel Xeon), summing to 55 min.", "Together these used 61 vCPU-hours.", "These runs were for 5 cuts of its faces together."]}}